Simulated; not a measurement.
{"formula": "Y4CuGa3", "space_group": "P4/mmm", "property": "optical response and colour of a metal", "method": {"name": "r²SCAN", "program": "dft", "known_error": "In our tests on 21 metals, its reflectance near 633 nm missed the measured one by 4 percentage points in the median, but by 19 to 28 in copper, TiN and AuAl₂, and in an earlier test by 38 in VN."}, "notes": ["The spectrum is that of independent particles, without local fields or spin–orbit coupling. The free electrons' damping isn't calculated, but taken as 0.1 eV. The transitions between bands are smeared by 0.1 eV, and their lifetimes, which would smooth peaks and dips, are left out.", "A reflectance is a flat surface's at normal incidence, and the colour is that of its mirror reflection in daylight. They and ε are means over polarisations. The film is free-standing and has that mean ε, and the sunlight is AM1.5G. The sphere is far smaller than the wavelength, and a value for a range is a mean over photon energy.", "The lowest plasmon is taken as the first energy at which ε₁ rises through zero with an ε₂ under 2, or under 5 if that zero is sharp. The strongest peak of energy loss can lie far higher. Over 8 eV ε₁ often grazes zero, so the plasmon can be many eV wide, and another zero could have counted. Its energy hasn't been tested against measurement."], "structure": {"cell": {"a": 5, "c": 7.144}, "sites": [["Y", "4i", 0, 0.5, 0.2465], ["Cu", "1a", 0, 0, 0], ["Ga", "1b", 0, 0, 0.5], ["Ga", "1c", 0.5, 0.5, 0], ["Ga", "1d", 0.5, 0.5, 0.5]], "relaxed_in": "r²SCAN", "starting_structure": "a calculated one from the Alexandria database"}, "values": {"unscreened_plasma_energy_of_free_electrons_eV": 3.41, "least_unscreened_plasma_energy_over_polarisations_eV": 3.31, "polarisation_of_plasmon_and_onset": "none, as they are those of the mean ε", "lowest_plasmon_eV": 13.35, "interband_onset_eV": null, "reflectance_percent": {"450 nm": 54, "550 nm": 55, "633 nm": 58, "650 nm": 58}, "permittivity_at_633_nm": {"ε1": -0.43, "ε2": 25}, "interband_ε2": {"0.5 eV": 27, "0.75 eV": 17, "1 eV": 17, "1.25 eV": 29, "1.5 eV": 35, "2 eV": 25, "3 eV": 15, "5 eV": 6.3}, "plasmonic_quality_−ε1/ε2_at_633_nm": 0.02, "colour_CIELAB": {"L*": 79, "a*": 2, "b*": 2, "C*": 2}, "sunlight_absorbed_by_an_opaque_piece_percent": 44, "daylight_through_a_10_nm_film_percent": 21, "width_of_hyperbolic_range_eV": 0.0, "absorption_of_a_small_sphere_in_water_um2_per_um3": {"400 to 700 nm": 14, "700 to 1350 nm": 3.7}, "mean_interband_ε2_from_800_to_2500_nm": 24}, "ground_state": {"method": "r²SCAN", "program": "dft", "energy_above_hull_meV_per_atom": 81, "magnetic_order": "none"}, "notes_on_the_results": {"notes": ["The free electrons' plasma energy is 3.41 eV (3.3 across c and 3.6 along c). The mean ε₁ first rises through zero at 0.74 eV, but with an ε₂ of 20 that is too damped to count as a plasmon. The lowest zero that is sharp, or has little loss, is the plasmon at 13.35 eV.", "Up to 8 eV, the mean ε₂ of the transitions between bands has a local peak of 36 at 1.4 eV. It is already over 1 at 0.3 eV, the lowest energy that is looked at, so no onset is given. A clear window, in which it stays under 1 just above the plasmon, is looked for only where the plasmon lies under 5 eV.", "At 633 nm, by axis, ε is −0.83 + 25i across c and 0.36 + 26i along c.", "The absorption of a small sphere of it in water has no strong, clear peak between 0.5 and 5 eV, but rises to 82 μm² per μm³ by 5 eV. The sphere's plasmon needs ε₁ near −3.5 and a small ε₂.", "From 1.89 eV to 1.97 eV, ε₁ is negative for one polarisation and positive for another, and that is the widest of several such stretches. But to count as hyperbolic it has to be larger in size than ε₂ in both, and no such range is 0.05 eV wide. Within that stretch it comes nearest at 1.94 eV, where ε is −0.61 + 25i across c and 0.74 + 26i along c."]}, "run_times": {"this_property": ["r²SCAN single point with independent-particle optics (8 atoms, 360 k-points, 180-point k-mesh for the optics, 123 bands, k·p interpolation between the k-points): 46 s on 4 vCPUs (Intel Xeon)."]}}